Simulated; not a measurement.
{"formula": "LaFe12B6", "space_group": "R-3m", "property": "plasma frequency and Fermi velocity", "method": {"name": "r²SCAN", "program": "The DFT code and BoltzTraP2 26.3.1", "known_error": "In our tests on 28 metals, its plasma frequencies missed the measured ones by 13% in the median and were mostly too high, most of all in the magnets Fe and FeSn, at 1.7 and 2.6 times the measured."}, "notes": ["BoltzTraP2 interpolated the bands from 344 irreducible k-points. The sums over the Fermi surface are at 300 K, without spin–orbit coupling. The plasma frequency is Drude's, unscreened. All electrons are taken to have one mean free path λ, which isn't calculated. Correlations that make electrons heavier are left out.", "These are the figures of the magnetic order that is given, and can change much with that order.", "The remaining notes are on the crystal's structure and ground state.", "r²SCAN puts the magnetic metals Cr, Fe and Co too low in energy beside many of their compounds, so one that has been made can seem unstable, most of all where that element is among its competing phases.", "r²SCAN can give a metal moments that are too large, or that the real one lacks, and can choose the wrong order."], "values": {"plasma_frequency_eV": 2.94, "rms_fermi_velocity_1e5_m_per_s": 2.36, "resistivity_times_mean_free_path_1e-16_ohm_m2": 16.3, "lowest_plasma_frequency_eV": 2.8, "highest_plasma_frequency_eV": 3.2, "resistivity_times_mean_free_path_along_best_axis_1e-16_ohm_m2": 12.7, "resistivity_times_mean_free_path_along_worst_axis_1e-16_ohm_m2": 19.1, "spin_polarisation_of_current_percent": 58}, "structure": {"cell": {"a": 9.696, "c": 7.5}, "sites": [["La", "3a", 0, 0, 0], ["Fe", "18g", 0.3719, 0, 0.5], ["Fe", "18h", 0.0898, 0.9102, 0.3658], ["B", "18h", 0.1517, 0.8483, 0.6163]], "relaxed_in": "r²SCAN", "starting_structure": "a calculated one from the Materials Project"}, "ground_state": {"method": "r²SCAN", "program": "dft", "energy_above_hull_meV_per_atom": 78, "magnetic_order": "ferromagnetic"}, "notes_on_the_results": {"notes": ["The plasma frequency is 2.80 eV in the ab plane and 3.20 along c, with a root mean square of 2.94.", "The resistivity times λ is 19.1 × 10⁻¹⁶ Ω m² in the ab plane and 12.7 along c, with a harmonic mean of 16.3.", "The mean plasma frequency is 2.61 eV for the majority spin and 1.36 eV for the minority spin, which add in squares. In these sums the two spins have 0.20 and 0.44 states per eV and atom, with root-mean-square velocities of 3.74 and 1.31 × 10⁵ m/s. With one relaxation time, the current's spin polarisation is 58%, in favour of the majority spin."]}, "run_times": {"this_property": ["r²SCAN single point with band energies, 8 runs (19 atoms, 448 k-points, spin-polarised): from 25 s (bands at 60 k-points) to 39 s (bands at 172 k-points) on 16 vCPUs (AMD EPYC), summing to 4.5 min.", "BoltzTraP2, band interpolation and Boltzmann transport, 3 runs (19 atoms, 19 bands): from 6 s (60 irreducible k-points) to 7 s (344 irreducible k-points) on 4 vCPUs (Intel Xeon), summing to 20 s.", "Together these used 74 vCPU-minutes."]}}